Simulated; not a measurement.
{"material": "P6₃/mmc Hf(0001) on P6₃/mmc TaS₂(0001)", "family": "joints between two conductors", "design": {"substrate": "TaS2", "film": "Hf", "fit": 1}, "method": "One abrupt interface between two stoichiometric slabs in vacuum, at 0 K, with the film strained to the substrate. Indices are on the axes of each space group's standard setting. Each crystal was relaxed beforehand in r²SCAN+rVV10 in VASP. The learned potential PET-MAD ranked its faces and endings, and with D3 chose the arrangement, and but for magnetic metals and some other magnets set the film's thinning and inner displacements and each slab's far face, which DFT holds as they are. r²SCAN+rVV10 in our DFT code (PAW, 480 eV, dipole correction) relaxed up to 6 Å on each side of the interface, and the same atoms of each slab alone, for up to three pairs of endings. The values are those of the pair with the highest work of separation less the cost of its two cuts, which is the potential's less what the bare slabs gain in DFT.", "check_against_measurements": {"summary": "The works were compared with published values for 30 pairs. The 6 pairs of solid elements, whose values rest on estimated surface energies, were 0.27 J/m² off (root mean square), but the 24 of a metal on a carbide, nitride or boride, mostly measured as liquid drops and then raised by 28% (the median by which the solid metals' calculated surface energies exceed their liquids' measured surface tensions), were 1.3 J/m² too high on average, and their differences hardly beat predicting none (1.15 against 1.26 J/m²). The work functions of 41 faces, nearly all of elements, were 0.31 eV off, and 0.11 eV too low on average. Works between other compounds, and the distance, are unchecked. About a fifth of the library was added after this comparison: most of its magnets, ordered alloys and semimetals, every crystal of over 24 atoms, and those with Pr, Nd or a noble gas.", "properties": {"work of separation": {"bar": "missed, with an error in a change of 1.18 J/m², against a bar of 0.45 and 1.44 for predicting no change", "least_change_taken_as_resolved": "1.45 J/m²"}, "contact potential": {"bar": "missed, with an error in a change of 0.41 eV, against a bar of 0.30 and 0.82 for predicting no change", "least_change_taken_as_resolved": "0.45 eV"}}}, "warnings": ["Nothing tests how far the two crystals would react in time, or whether this interface could be grown. Other faces, endings or oxygen contents can give very different values."], "caution": "Some of these results are doubtful; see the notes after them.", "substrate": {"formula": "TaS2", "space_group": "P6_3/mmc", "lattice_lengths_A": [3.322, 3.322, 12.152], "face": "(0001)", "cells_in_the_ending": 1, "outer_planes_before_relaxing": "S, Ta at 1.6 Å", "on_the_relaxed_bare_face": "each element's outermost atom lies at a depth of 0.0 Å for S and 1.6 Å for Ta", "bare_work_function_eV": 6.13}, "film": {"formula": "Hf", "space_group": "P6_3/mmc", "lattice_lengths_A": [3.183, 3.183, 5.022], "face": "(0001)", "cells_in_the_ending": 1, "outer_planes_before_relaxing": "Hf, Hf at 2.5 Å", "note": "The lattice lengths are the unstrained crystal's, and the bare levels the strained film's.", "bare_work_function_eV": 4.62}, "fit": "13 cells of Hf(0001) on 12 of TaS₂(0001), with [7-5-20] along [1-100], in 114.7 Å² and 137 atoms; the film is strained by +0.3% and +0.3% in the plane and −0.1% along its normal", "values": {"work_of_separation_J_per_m2": 3.38, "shortest_distance_across_A": 2.51, "contact_potential_eV": -1.51}, "standard_errors": {}, "definitions": {"work_of_separation_J_per_m2": "The energy to part the interface into two relaxed slabs, with the film still strained.", "shortest_distance_across_A": "The shortest distance between an atom of the substrate and one of the film.", "contact_potential_eV": "The film's work function less the substrate's, on the bare faces that join."}, "search": ["the learned potential PET-MAD, with D3's dispersion, relaxed 32 placings, and has a work of separation of 3.40 J/m² for this one", "TaS₂ ends, before relaxing and in one cell of its face, in S, Ta at 1.6 Å", "Hf ends, before relaxing and in one cell of its face, in Hf, Hf at 2.5 Å"], "other_endings": [], "bonding": "shortest distance across 2.51 Å (Hf–S, the film's atom first); contacts within 1.17 times their covalent radii and 0.7 Å of both atoms' shortest: Hf–S 31.4 per nm² at 2.51–3.04 Å", "structure": {"cell_A": [[0.0, 11.508, 0.0], [-9.966, -5.754, 0.0], [0.0, 0.0, 34.56]], "symbols": "S Ta S S Ta S S Ta S S Ta S S Ta S S Ta S S Ta S S Ta S S Ta S S Ta S S Ta S S Ta S S Ta S S Ta S S Ta S S Ta S S Ta S S Ta S S Ta S S Ta S S Ta S S Ta S S Ta S S Ta S Hf Hf Hf Hf Hf Hf Hf Hf Hf Hf Hf Hf Hf Hf Hf Hf Hf Hf Hf Hf Hf Hf Hf Hf Hf Hf Hf Hf Hf Hf Hf Hf Hf Hf Hf Hf Hf Hf Hf Hf Hf Hf Hf Hf Hf Hf Hf Hf Hf Hf Hf Hf Hf Hf Hf Hf Hf Hf Hf Hf Hf Hf Hf Hf Hf", "substrate_atoms": 72, "positions_from_the_learned_potential_A": [[-8.31, -0.95, 6.7], [-8.31, -2.87, 8.26], [-8.31, -0.95, 9.8], [-6.65, -1.9, 12.78], [-8.33, -2.84, 14.29], [-6.64, -1.96, 15.9], [-4.99, -0.95, 6.7], [-4.99, -2.87, 8.26], [-4.98, -0.95, 9.8], [-3.29, 9.59, 12.76], [-4.96, 8.64, 14.26], [-3.27, 9.56, 15.93], [-6.65, 1.92, 6.7], [-6.65, 0.01, 8.26], [-6.65, 1.93, 9.8], [-4.99, 0.93, 12.79], [-6.66, 0.0, 14.33], [-4.94, 0.89, 15.95], [-8.31, 4.8, 6.7], [-8.31, 2.88, 8.26], [-8.31, 4.81, 9.8], [-6.64, 3.83, 12.78], [-8.28, 2.88, 14.33], [-6.59, 3.88, 15.9], [-3.33, 1.92, 6.7], [-3.32, 0.01, 8.26], [-3.32, 1.93, 9.8], [-1.66, 0.97, 12.77], [-3.3, -0.01, 14.29], [-1.66, 0.97, 15.93], [-4.99, 4.8, 6.7], [-4.99, 2.88, 8.26], [-4.98, 4.81, 9.8], [-3.34, 3.83, 12.76], [-4.99, 2.85, 14.29], [-3.38, 3.83, 15.93], [-6.65, -3.83, 6.7], [-6.65, 5.76, 8.26], [-6.65, -3.82, 9.8], [-4.98, 6.72, 12.73], [-6.64, 5.78, 14.26], [-4.98, 6.73, 15.86], [-0.01, 1.92, 6.7], [-0.0, 0.01, 8.26], [-0.0, 1.93, 9.8], [-8.31, -4.75, 12.76], [-9.95, -5.71, 14.29], [-8.29, -4.72, 15.93], [-1.67, 4.8, 6.7], [-1.66, 2.88, 8.26], [-1.66, 4.81, 9.8], [-0.03, 3.87, 12.79], [-1.69, 2.88, 14.29], [-0.08, 3.86, 15.95], [-3.33, 7.68, 6.7], [-3.32, 5.76, 8.26], [-3.32, 7.68, 9.8], [-1.65, 6.73, 12.78], [-3.33, 5.75, 14.26], [-1.71, 6.75, 15.9], [-0.01, 7.68, 6.7], [-0.0, 5.76, 8.26], [-0.0, 7.68, 9.8], [-8.3, 0.97, 12.8], [-9.96, 0.03, 14.33], [-8.3, 0.97, 15.97], [-1.67, -0.95, 6.7], [-1.66, 8.64, 8.26], [-1.66, -0.95, 9.8], [-9.92, 3.86, 12.79], [-1.62, 8.66, 14.29], [-9.91, 3.92, 15.95], [-2.92, -0.36, 27.86], [-4.2, -1.69, 25.44], [-2.93, -0.36, 22.88], [-4.15, -1.63, 20.35], [-3.18, -0.12, 17.77], [-9.82, -5.23, 27.86], [-1.13, 10.7, 25.44], [-9.82, -5.23, 22.88], [-1.26, 10.66, 20.25], [-9.91, -5.56, 17.77], [-0.62, 8.93, 27.86], [-1.9, 7.6, 25.44], [-0.63, 8.93, 22.88], [-1.98, 7.38, 20.31], [-1.52, 8.7, 17.73], [-6.75, 7.16, 27.86], [-8.03, 5.83, 25.44], [-6.76, 7.16, 22.88], [-8.12, 5.85, 20.35], [-6.58, 5.92, 17.74], [-7.52, 4.06, 27.86], [-8.8, 2.74, 25.44], [-7.53, 4.06, 22.88], [-9.05, 2.81, 20.53], [-8.15, 3.57, 17.88], [-8.28, 0.96, 27.86], [-9.56, -0.36, 25.44], [-8.29, 0.96, 22.88], [-9.52, -0.6, 20.53], [-8.28, 0.97, 18.54], [-3.68, 8.05, 27.86], [-4.96, 6.72, 25.44], [-3.69, 8.05, 22.88], [-4.97, 6.72, 20.33], [-4.88, 8.51, 17.74], [-4.45, 4.95, 27.86], [-5.73, 3.62, 25.44], [-4.46, 4.95, 22.88], [-5.9, 3.79, 20.31], [-3.48, 5.74, 17.74], [-5.22, 1.85, 27.86], [-6.5, 0.52, 25.44], [-5.23, 1.85, 22.88], [-6.31, 0.68, 20.54], [-5.01, 2.73, 17.73], [-5.98, -1.25, 27.86], [-7.26, -2.58, 25.44], [-5.99, -1.25, 22.88], [-7.04, -2.52, 20.31], [-6.12, -0.46, 17.88], [-1.38, 5.83, 27.86], [-2.66, 4.51, 25.44], [-1.39, 5.83, 22.88], [-2.65, 4.44, 20.35], [-0.65, 5.58, 17.87], [-2.15, 2.74, 27.86], [-3.43, 1.41, 25.44], [-2.16, 2.73, 22.88], [-3.42, 1.54, 20.24], [-1.84, 2.84, 17.77], [-9.05, -2.13, 27.86], [-0.37, 2.29, 25.44], [-9.06, -2.13, 22.88], [-0.27, 2.22, 20.24], [-8.42, -2.76, 17.73]], "relaxed_positions_A": [[-8.31, -0.95, 6.7], [-8.31, -2.87, 8.26], [-8.31, -0.95, 9.8], [-6.67, -1.87, 12.8], [-8.34, -2.83, 14.34], [-6.64, -1.95, 15.97], [-4.99, -0.95, 6.7], [-4.99, -2.87, 8.26], [-4.98, -0.95, 9.8], [-3.33, 9.61, 12.76], [-5.0, 8.64, 14.3], [-3.31, 9.58, 15.94], [-6.65, 1.92, 6.7], [-6.65, 0.01, 8.26], [-6.65, 1.93, 9.8], [-5.0, 0.96, 12.8], [-6.65, 0.02, 14.4], [-4.92, 0.94, 15.96], [-8.31, 4.8, 6.7], [-8.31, 2.88, 8.26], [-8.31, 4.81, 9.8], [-6.66, 3.85, 12.79], [-8.31, 2.92, 14.39], [-6.59, 3.89, 15.97], [-3.33, 1.92, 6.7], [-3.32, 0.01, 8.26], [-3.32, 1.93, 9.8], [-1.66, 1.0, 12.77], [-3.3, 0.02, 14.31], [-1.65, 0.99, 15.96], [-4.99, 4.8, 6.7], [-4.99, 2.88, 8.26], [-4.98, 4.81, 9.8], [-3.35, 3.85, 12.77], [-4.99, 2.88, 14.32], [-3.36, 3.85, 15.96], [-6.65, -3.83, 6.7], [-6.65, 5.76, 8.26], [-6.65, -3.82, 9.8], [-5.0, 6.74, 12.75], [-6.66, 5.78, 14.3], [-5.0, 6.72, 15.91], [-0.01, 1.92, 6.7], [-0.0, 0.01, 8.26], [-0.0, 1.93, 9.8], [-8.31, -4.73, 12.78], [-9.96, -5.7, 14.31], [-8.29, -4.72, 15.98], [-1.67, 4.8, 6.7], [-1.66, 2.88, 8.26], [-1.66, 4.81, 9.8], [-0.02, 3.9, 12.81], [-1.68, 2.91, 14.32], [-0.09, 3.88, 16.01], [-3.33, 7.68, 6.7], [-3.32, 5.76, 8.26], [-3.32, 7.68, 9.8], [-1.67, 6.75, 12.78], [-3.35, 5.77, 14.29], [-1.76, 6.8, 15.93], [-0.01, 7.68, 6.7], [-0.0, 5.76, 8.26], [-0.0, 7.68, 9.8], [-8.32, 0.99, 12.87], [-10.01, 0.05, 14.38], [-8.33, 0.99, 16.05], [-1.67, -0.95, 6.7], [-1.66, 8.64, 8.26], [-1.66, -0.95, 9.8], [-9.94, 3.88, 12.79], [-1.65, 8.68, 14.3], [-9.98, 3.93, 15.97], [-2.91, -0.43, 27.87], [-4.19, -1.76, 25.46], [-2.92, -0.43, 22.9], [-4.1, -1.73, 20.39], [-3.16, -0.11, 17.77], [-9.81, -5.3, 27.87], [-1.12, 10.63, 25.46], [-9.82, -5.3, 22.9], [-1.22, 10.62, 20.31], [-9.91, -5.62, 17.78], [-0.61, 8.86, 27.87], [-1.89, 7.54, 25.46], [-0.62, 8.86, 22.9], [-1.94, 7.32, 20.35], [-1.66, 8.72, 17.74], [-6.74, 7.09, 27.87], [-8.02, 5.77, 25.46], [-6.75, 7.09, 22.9], [-8.08, 5.8, 20.42], [-6.6, 5.82, 17.77], [-7.51, 3.99, 27.87], [-8.79, 2.67, 25.46], [-7.52, 3.99, 22.9], [-9.03, 2.73, 20.53], [-8.27, 3.36, 17.78], [-8.28, 0.9, 27.87], [-9.56, -0.43, 25.46], [-8.28, 0.9, 22.9], [-9.59, -0.7, 20.55], [-8.13, 0.75, 18.64], [-3.68, 7.98, 27.87], [-4.96, 6.65, 25.46], [-3.68, 7.98, 22.9], [-4.98, 6.66, 20.38], [-4.93, 8.52, 17.75], [-4.44, 4.88, 27.87], [-5.72, 3.55, 25.46], [-4.45, 4.88, 22.9], [-5.96, 3.68, 20.35], [-3.43, 5.77, 17.74], [-5.21, 1.78, 27.87], [-6.49, 0.45, 25.46], [-5.22, 1.78, 22.9], [-6.23, 0.56, 20.63], [-4.95, 2.82, 17.74], [-5.98, -1.32, 27.87], [-7.26, -2.64, 25.46], [-5.98, -1.32, 22.9], [-7.03, -2.5, 20.35], [-6.0, -0.36, 17.87], [-1.38, 5.77, 27.87], [-2.66, 4.44, 25.46], [-1.38, 5.76, 22.9], [-2.7, 4.4, 20.38], [-0.58, 5.68, 17.84], [-2.14, 2.67, 27.87], [-3.42, 1.34, 25.46], [-2.15, 2.67, 22.9], [-3.38, 1.48, 20.28], [-1.8, 2.88, 17.79], [-9.04, -2.2, 27.87], [-0.36, 2.22, 25.46], [-9.05, -2.2, 22.9], [-0.26, 2.14, 20.27], [-8.37, -2.78, 17.75]], "largest_force_eV_per_A": 0.043}, "notes_on_the_results": {"warnings": ["The joined cell has rearranged, moving an atom of Hf in Hf by 1.4 Å, and another search could end elsewhere."]}, "run_times": ["structure search with the learned potential PET-MAD and D3 (137 atoms): 244 s on 16 vCPUs (AMD EPYC).", "r²SCAN+rVV10 relaxation of a slab in our DFT code, 3 runs (65 to 137 atoms): 77 to 905 s each on 16 vCPUs (Intel Xeon).", "r²SCAN+rVV10 single point of a slab in our DFT code (137 atoms): 195 s on 60 vCPUs (AMD EPYC).", "r²SCAN+rVV10 single point of a slab in our DFT code, 2 runs (65 to 72 atoms): 80 to 113 s each on 16 vCPUs (Intel Xeon)."]}